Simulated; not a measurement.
{"formula": "SrScHfPt2", "space_group": "I-4m2", "property": "orbital make-up of the electronic states", "method": {"name": "r²SCAN, with Löwdin's projections of the states", "program": "our DFT code", "known_error": "In our tests on 61 crystals, our DFT code and VASP agreed within 0.05 eV on a centre and 1 point on a share nine times in ten, but another choice of orbitals often changes a share by 10 to 60% of itself, and typically moves a centre by 0.1 eV, or by 0.3 for an early metal's d and 0.7 for a metal's p."}, "notes": ["Our DFT code projects the states on free atoms' orbitals, made orthogonal by Löwdin's method, and our own script averages over energy, so counts and shares are approximate.", "A shell's centre is the mean energy of the middle 80% of its filled states, over all its element's atoms, and its marks are the means around their 10% and 90% points. Its count includes its share of the bonds, so a formally empty shell has one too.", "Energies are from the Fermi level, and states are counted down to −12 eV, or −17 for Sc 3d and Hf 5d. A shell may have gaps between its marks, so its centre is a mean and needn't be a level. Weight in a distant band can pull a mark far out, and the centre too.", "Densities of states are of both spins, and are converged to about 5%, except beside narrow peaks and in dips. Those at the Fermi level are averaged over about 0.1 eV, so beside a steep edge they take in its tail.", "The rest of the states lies in shells that aren't named, such as most elements' outer s, or in no orbital, as between the atoms. Most metals' empty p shells aren't projected on, so their neighbours' counts and shares take in part of that weight.", "The empty d shell of Sr is projected on for the shares, and not for the counts.", "The d shells of Sr and Sc are wide enough to take in part of the neighbours' states, so their weight in the filled states and at the Fermi level can be too high.", "These states are calculated without spin–orbit coupling, which would split Hf 5d and Pt 5d."], "values": {"filled_shells": {"Sc 3d": {"electrons_per_atom": 1.9, "centre_eV": -2.3, "lower_mark_eV": -4.5, "upper_mark_eV": -0.2}, "Hf 5d": {"electrons_per_atom": 3.1, "centre_eV": -2.39, "lower_mark_eV": -4.6, "upper_mark_eV": -0.2}, "Pt 5d": {"electrons_per_atom": 9.0, "centre_eV": -3.97, "lower_mark_eV": -4.7, "upper_mark_eV": -3.0}}, "states_at_the_fermi_level_per_eV_per_atom": 0.96, "mean_states_per_eV_per_atom_in_ranges_from_the_fermi_level": {"−1.5 to 0 eV": 0.51, "−0.3 to 0 eV": 0.81, "0 to 0.3 eV": 0.64, "0 to 1.5 eV": 0.75}, "shares_at_the_fermi_level_percent": {"Hf 5d": 35, "Sc 3d": 23, "Sr 4d": 15, "Pt 5d": 6, "the rest": 20}, "states_at_the_fermi_level_per_eV_per_atom_of_its_element": {"Sr 4d": 0.73, "Sc 3d": 1.12, "Hf 5d": 1.68, "Pt 5d": 0.15}}, "structure": {"cell": {"a": 4.573, "c": 11.154}, "sites": [["Sr", "2a", 0, 0, 0], ["Sc", "2c", 0, 0.5, 0.25], ["Hf", "2d", 0, 0.5, 0.75], ["Pt", "4e", 0, 0, 0.3788]], "relaxed_in": "r²SCAN", "starting_structure": "a calculated one from the Alexandria database"}, "ground_state": {"method": "r²SCAN", "program": "our DFT code", "energy_above_hull_meV_per_atom": 49, "magnetic_order": "none"}, "notes_on_the_results": {"notes": ["Within 1.5 eV of the Fermi level the density of states, per eV and atom and averaged over about 0.1 eV, is highest (1.51) at the upper end of that range. Within 1.5 eV of the Fermi level it is lowest (0.28) at −1.10 eV."]}, "run_times": {"this_property": ["Our DFT code, r²SCAN single point with density of states, 2 runs (5 atoms, 9×9×9 k-mesh, 16×16×16 k-mesh for the density of states): 22 to 26 s each on 16 vCPUs (AMD EPYC).", "Of these, the runs added for the analysis of the shells (methods run: r²SCAN) used 5.9 vCPU-minutes.", "Of these, the runs added for the analysis of the Fermi level (methods run: r²SCAN) used 6.9 vCPU-minutes.", "A calculation may also rest on runs that weren't added for it."]}}